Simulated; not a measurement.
{"formula": "CaTmCuSe3", "space_group": "Cmcm", "property": "band gap", "method": {"name": "HSE06, without phonons or spin–orbit coupling", "program": "our DFT code", "known_error": "In our tests on 80 compounds of Cu or Ag, HSE06 missed the measured gap by 0.35 eV on average, and was usually too narrow."}, "notes": ["Real 4f levels can lie within the gap, and absorb light below it.", "Coordinates of k are in the reciprocal axes of the conventional cell.", "The remaining notes are on the crystal's structure and ground state.", "Tm is calculated as trivalent, with its 4f electrons held in the core, so their moment and levels are left out. Its PAW file is pslibrary's, regenerated with an added f projector that was set by agreement with VASP.", "Tm's empty 4f level may really lie below the conduction band, and narrow the gap."], "structure": {"cell": {"a": 3.963, "b": 13.15, "c": 10.463}, "sites": [["Ca", "4c", 0, 0.2432, 0.25], ["Tm", "4a", 0, 0, 0], ["Cu", "4c", 0, 0.5247, 0.25], ["Se", "4c", 0, 0.9131, 0.25], ["Se", "8f", 0, 0.3592, 0.5699]], "relaxed_in": "r²SCAN", "starting_structure": "a calculated one from the Alexandria database"}, "values": {"band_gap_eV": 1.86, "gap_type": "indirect", "valence_top_at": "Γ", "conduction_bottom_at": "zone-boundary point k = (0, 1, 0)", "least_direct_gap_eV": 2.15, "least_direct_gap_at": "zone-boundary point k = (0, 1, 0)"}, "ground_state": {"method": "r²SCAN", "program": "our DFT code", "energy_above_hull_meV_per_atom": 0, "band_gap_eV": 1.36, "magnetic_order_without_4f_moments": "none"}, "run_times": {"this_property": ["Our DFT code, HSE06 single point with band energies (12 atoms, 81 k-points, bands at 3 k-points): 3.1 min on 16 vCPUs (Intel Xeon)."]}}